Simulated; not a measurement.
{"formula": "BaCu2GeS4", "space_group": "P3_121", "property": "point defect", "of": {"defect": "Co on Cu's site"}, "method": {"name": "HSE06 supercell at one k-point, with the atoms held where r²SCAN left them after a search in PBEsol, and corrected for its size", "program": "VASP 6.6.1, with our DFT code for the band gap and the permittivities, and pydefect 0.10.1 for the correction", "known_error": "Twelve levels of V to Ni in five semiconductors, none an oxide or halide, lay 0.2 eV too near the valence band on average and up to 0.75."}, "notes": ["Charges from +4 to −2 were calculated, in a supercell of 72 atoms whose images lie 10.8 Å apart. There, at one mean-value k-point, away from Γ, VASP relaxed 37 defect structures with PBEsol, and then, with r²SCAN, the best at each charge that the defect held. A relaxation stops, often at its first step in the second functional, once it is predicted to gain under 4 meV more in the first or 8 meV in the second, and that gain is counted. One that runs out of steps may have up to 50 meV left. The size correction (after Kumagai and Oba) uses a static permittivity of 10.3 to 10.4 by axis.", "VASP then ran HSE06 on four of the defect's structures and on the perfect cell, with the atoms held. Those are the states that were stable in r²SCAN or might become so, with any other spin that lay lowest in PBEsol but that neither of the two could hold, and the hybrid hasn't tested any other charge. The valence-band top is the perfect cell's highest level, moved by r²SCAN's step from its k-point to the true top, and the gap of 2.4 eV is HSE06's by our DFT code.", "Where Co has a partly filled d or f shell, its levels are less sure, since its structures and spins come from semilocal functionals, and a hybrid too can misplace such a shell.", "Only the nearest neighbours are listed, so longer bonds may be left out.", "The remaining notes are on the crystal's structure and ground state.", "A measured crystal that otherwise matches it is reported with a distortion to a lower symmetry, which the calculated one lacks.", "r²SCAN puts Cu's and Ag's filled d levels too high, so such a compound's gap is typically 0.6 to 1.1 eV too narrow, and can close."], "structure": {"cell": {"a": 6.229, "c": 15.446}, "sites": [["Ba", "3a", 0.4318, 0, "1/3"], ["Cu", "6c", 0.0684, 0.4218, 0.4221], ["Ge", "3b", 0.2886, 0, "5/6"], ["S", "6c", 0.0461, 0.5306, 0.0528], ["S", "6c", 0.0944, 0.7632, 0.498]], "relaxed_in": "r²SCAN", "starting_structure": "a measured one from the Crystallography Open Database"}, "values": {"host_band_gap_eV": 2.39, "stable_charges": [1, 0], "transition_levels": [{"charges": "+1/0", "above_valence_band_eV": 1.01, "below_conduction_band_eV": 1.38}]}, "ground_state": {"method": "r²SCAN", "program": "our DFT code", "energy_above_hull_meV_per_atom": 0, "magnetic_order": "none"}, "notes_on_the_results": {"notes": ["As the Fermi level rises through the gap, the defect's charge goes from +1 to 0. (+1/0) lies 1.01 eV above the valence-band top and 1.38 eV below the conduction-band bottom. No negative state was found to be stable in the gap (though the crossing (0/−1) lies only 0.21 eV inside the conduction band).", "Counting from the valence-band top, the study from r²SCAN's energies, in the same gap, has (+1/0) at 0.94 eV; (0/−1) at 2.30 eV.", "At a charge of +1, with three unpaired electrons and 91% of the atoms' spin on one Co, it has 4 S at 2.31 to 2.34 Å, where Cu had 4 S at 2.33 to 2.39 Å. At a charge of 0, with two unpaired electrons and 97% of the atoms' spin on one Co, it has 4 S at 2.27 to 2.39 Å, where Cu had 4 S at 2.33 to 2.39 Å.", "In HSE06 some of the charge is in a band at a charge of +2, so that state is left out.", "The remaining notes are on the crystal's structure and ground state.", "The crystal's relaxation began in space group P3_1 with 24 atoms in the primitive cell, and ended within 0.03 Å of the higher symmetry of space group P3_121."]}, "run_times": {"this_property": ["Our DFT code, r²SCAN single point (24 atoms, 36 k-points): 27 s on 4 vCPUs (Intel Xeon Platinum 8259CL).", "Our DFT code, HSE06 single point with band energies (24 atoms, 36 k-points, bands at 1 k-point): 4.3 min on 16 vCPUs (AMD EPYC).", "Our DFT code, r²SCAN single point with band energies (24 atoms, 50 k-points, bands at 4 k-points): 38 s on 4 vCPUs (Intel Xeon Platinum 8488C).", "Our DFT code, r²SCAN DFPT Γ-point phonons, permittivity and Born charges with their ground state (24 atoms, 50 k-points, further k-points of its own for the field's response): 4.0 min on 16 vCPUs (AMD EPYC).", "pydefect, finite-size charge corrections, 41 runs: 2 to 3 s each on 4 vCPUs (AMD EPYC), summing to 97 s.", "Its runs, timed or not, include those on the perfect crystal, and the semilocal search for the defect's structures."]}}